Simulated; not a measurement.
{"step": "Ti(CH3CH(CH3)O)2* + H* → Ti(CH3CH(CH3)O)* + CH3CH(CH3)OH*", "face": "TiN(100)", "about": "Part of a network of reactions for the thermal atomic layer deposition of TiN on itself. The slab was cut from the crystal at rev-vdW-DF2's lattice (a = 4.230 Å), and is 6.4 Å thick, with its lowest 50% of atoms held and N and Ti outermost. In rev-vdW-DF2 it had the lowest surface energy of 6 endings with the film's own formula, of 6 low-index faces that aren't polar, each in its smallest cell. In rev-vdW-DF2's tests of this slab with Cl, CO and an adatom, a finer k-mesh than the energies' moved an energy of adsorption by up to 0.03 eV (1.4%), a wider cell (where the site was the same) by 0.010 eV (0.5%), and more held layers by 0.12 eV (6.2%), where the percentages are of those energies' mean size. Its low work function can bring the program's warning of density in the vacuum, but 7.5 Å more vacuum moved the energies of NH₃, NH₂ and Br by under 0.001 eV (0.1% of their binding). Vibrations are taken on a rigid slab, so by the reduced mass the stretch of a bond to one of its N, other than H's, can be a quarter or more too low.", "method": "Plane-wave PAW DFT in our DFT code. rev-vdW-DF2 made the structures and vibrations, from starts that learned potentials proposed, and r²SCAN+rVV10, optB88-vdW and RPBE are single points on those structures. optB88-vdW is close kin to rev-vdW-DF2, so their agreement shows little, and RPBE has no dispersion, so it binds large fragments too weakly. A star marks what is adsorbed. Each fragment is alone in its cell on a clean face, where a film that grows is crowded and rough. Energies are electronic, with no zero-point energy unless they say so. The slab is Ti48N48, with its lowest 48 atoms held, in a cell of 1.07 nm² by 25 Å, with a dipole correction. Its k-mesh is 2×2 shifted for structures and 3×3 for energies, which are extrapolated from a Gaussian smearing of 0.2 eV. Each energy had a search for lower electronic states. rev-vdW-DF2's also tested for a magnet, and the other methods have spin only where it found one. Wavenumbers are with the slab held still, so by the reduced mass the stretch of a bond to one of its atoms is too low, by up to about half where that atom is much the lighter. Reactants and products are each at their lowest found, and apart, from runs that aren't among those timed here. Atoms count as bonded within 1.22 times the sum of their covalent radii plus 0.1 Å, and hollows of different stacking aren't told apart.", "search": "The learned potential PET-MAD began 18 scans and 40 guesses with the bonds half made, and refined the lowest, which it also tried at 24 other places. Another learned potential climbed from 32 copies of the lowest tops. DFT tried 2 of the lowest paths, and a lower one may exist. Moves between sites and conformers are taken to be faster than the step. One calculator jumped between all these structures, which is the likely cause of any warning on its trajectory's energy.", "known_errors": ["Against 15 barriers of small molecules on Ru, Rh, Ir and NiAl, derived from measurements (three are those of functionals that match molecular beams, one of them RPBE), the mean absolute error was 0.41 eV (46% of the mean size) in rev-vdW-DF2, 0.50 (55%) in r²SCAN+rVV10, 0.35 (39%) in optB88-vdW and 0.16 (18%) in RPBE. On average rev-vdW-DF2 put the 7 from the gas 0.56 eV (77%) too low, the 5 splittings on the surface 0.29 eV (31%) too low and the 3 recombinations 0.28 eV (22%) too high. In rev-vdW-DF2, 29 differences between them of over 0.2 eV (0.87 on average) were 58% off, and 86% had the right sign. So rev-vdW-DF2 missed our pass mark (0.2 eV and 25%, with differences under 50% off and 85% right in sign). RPBE met it. Trends between faces are barely tested. No measured case had a halogen, a precursor or a large ligand, or was on Mo or a silicide.", "In all 26 whole reactions that were checked against tabulated enthalpies (of metal halides, carbonyls and RuO₄), all four methods put the way from the gaseous precursor to the film too far uphill, by a mean 1.6 to 1.9 eV a molecule (47% to 57% of the mean size). Their spread doesn't show this error, and how it's shared among the steps is unknown.", "A random 162 steps were searched again on PET-MAD alone, about three times as hard and from another seed. In rev-vdW-DF2 its top was over 0.1 eV lower (about 14% of a typical barrier) in 24, and that much higher in 11. Only 10 of the lower ones were converged saddles that lead to the products, and those were at most 0.5 eV lower.", "As a test of the program alone, VASP made r²SCAN+rVV10 single points on the same structures for 1099 steps of smaller fragments without spin. Its barriers differed from our DFT code's by a mean 0.004 eV (0.6% of their mean size), and by at most 0.03."], "outcome": "The top is a saddle that was converged on DFT's forces, with a negative curvature along its mode. DFT relaxations from its two sides gave the structures before and after it. Those could stop at 0.05 eV/Å, so either may be a shelf and no true minimum.", "top_above_the_reactants_eV": {"rev-vdW-DF2": 2.34, "r²SCAN+rVV10": 2.54, "optB88-vdW": 2.46, "RPBE": 2.09, "range": "0.45 eV, 19% of their mean size (0.20 eV without RPBE)"}, "reaction_energy_eV": {"rev-vdW-DF2": 2.08, "r²SCAN+rVV10": 2.2, "optB88-vdW": 2.21, "RPBE": 1.82, "range": "0.39 eV, 19% of their mean size (0.13 eV without RPBE)", "signs": "agree"}, "rates": {"about": "By transition-state theory, at kT/h over the highest in free energy of the top and the two sides, with no tunnelling, diffusion or count of equivalent paths. Where two fragments meet, a constant is per site, and is to be multiplied by both coverages. The adsorbate's atoms vibrate harmonically on a rigid slab, with imaginary modes and those under 50 cm⁻¹ raised to that, which understates the entropy of what is loosely bound.", "°C": [200, 300, 400], "forward": {"rev-vdW-DF2_zero_point_change_to_the_top_eV": 0.12, "rev-vdW-DF2_prefactor_over_the_top_at_300_°C_per_s": "2.8e+13", "log10_rate_constant_per_s": {"rev-vdW-DF2": [-12.7, -8.1, -4.9], "r²SCAN+rVV10": [-14.9, -10.0, -6.5], "optB88-vdW": [-14.1, -9.2, -5.9], "RPBE": [-10.2, -6.0, -3.1], "range": [4.7, 4.0, 3.4], "range_without_RPBE": [2.2, 1.9, 1.6]}}, "backward": {"rev-vdW-DF2_zero_point_change_to_the_top_eV": -0.04, "rev-vdW-DF2_prefactor_over_the_top_at_300_°C_per_s": "6.0e+12", "log10_rate_constant_per_s": {"rev-vdW-DF2": [10.4, 10.8, 11.1], "r²SCAN+rVV10": [9.5, 10.1, 10.5], "optB88-vdW": [10.5, 10.9, 11.2], "RPBE": [10.2, 10.7, 11.0], "range": [1.0, 0.8, 0.7], "range_without_RPBE": [1.0, 0.8, 0.7]}}}, "in_rev-vdW-DF2": {"apart": {"Ti(CH3CH(CH3)O)2*": "Ti to 1 N and 4 Ti; O to 1 Ti (×2)", "H*": "H to 1 Ti", "Ti(CH3CH(CH3)O)*": "Ti to 1 N and 4 Ti; O to 1 Ti", "CH3CH(CH3)OH*": "O to 1 Ti"}, "along_the_path": {"before": {"eV_against_the_top_on_the_structures_mesh": -2.01, "parting_Ti1–O23_Å": 1.92, "forming_O23–H24_Å": 2.25, "bonded": "Ti to 1 N and 4 Ti; O to 1 Ti (×2); H to 1 N"}, "top": {"eV_against_the_top_on_the_structures_mesh": 0.0, "parting_Ti1–O23_Å": 3.52, "forming_O23–H24_Å": 0.99, "bonded": "Ti to 1 N and 4 Ti; O to 1 Ti"}, "after": {"eV_against_the_top_on_the_structures_mesh": -0.23, "parting_Ti1–O23_Å": 4.52, "forming_O23–H24_Å": 0.99, "bonded": "Ti to 1 N and 4 Ti; O to 1 Ti (×2)"}}, "at_the_top": {"bonds_to_the_slab_Å": {"Ti1–N(s)": [1.88], "Ti1–Ti(s)": [2.81, 2.9, 2.99, 3.1], "O12–Ti(s)": [2.17]}, "own_bonds_Å": {"C2–C6": 1.52, "C6–C8": 1.52, "Ti1–O12": 1.89, "C6–O12": 1.43, "C13–C17": 1.52, "C17–C19": 1.52, "C17–O23": 1.44}, "bader_charge_e": 0.16, "bader_charges_e": {"Ti1": 0.95, "C2": 0.01, "C6": 0.52, "C8": 0.03, "O12": -1.18, "C13": -0.01, "C17": 0.51, "C19": 0.03, "O23": -1.13}, "work_function_eV": {"clean": 3.17, "with_it": 2.77}, "d_band_centre_of_the_bonded_atoms_when_clean_eV": 0.79, "moment_of_the_cell_μB": 0.68, "largest_move_of_a_slab_atom_Å": 0.14, "wavenumbers_cm-1": "84i 35 43 51 59 60 75 85 90 113 117 153 168 208 246 267 298 313 344 355 400 419 473 488 517 580 804 827 888 902 910 917 929 939 1085 1091 1111 1114 1142 1152 1260 1299 1303 1316 1330 1336 1352 1353 1379 1412 1417 1430 1435 1438 1442 1446 1466 2828 2861 2887 2922 2931 2940 2964 2989 2992 2996 3005 3007 3018 3020 3244", "structure_Å": "Ti1 0.00 0.00 1.88; C2 0.20 2.39 4.39; H3 -0.36 1.54 4.82; H4 0.23 3.19 5.14; H5 1.23 2.06 4.18; C6 -0.48 2.86 3.11; H7 0.09 3.73 2.70; C8 -1.92 3.28 3.33; H9 -2.53 2.41 3.63; H10 -2.35 3.71 2.41; H11 -1.99 4.06 4.10; O12 -0.42 1.83 2.12; C13 4.49 -1.57 3.08; H14 4.34 -0.77 2.34; H15 4.95 -2.45 2.59; H16 5.21 -1.18 3.82; C17 3.17 -1.96 3.73; H18 2.71 -1.04 4.16; C19 3.35 -2.98 4.84; H20 3.96 -2.57 5.66; H21 3.85 -3.88 4.44; H22 2.37 -3.28 5.25; O23 2.27 -2.53 2.77; H24 2.36 -2.05 1.91; Ti(s) 0.38 -2.32 -0.14; Ti(s) -0.47 2.00 -0.04; Ti(s) 2.12 0.31 -0.08; Ti(s) -2.18 -0.59 -0.08; N(s) -0.03 -0.16 0.01"}}, "run_times": ["a search for a fragment's poses with the learned potential PET-MAD (119 atoms): 966 s on 16 vCPUs (Intel Xeon).", "a search for a step's saddles with the learned potential PET-MAD (120 atoms): 4,077 s on 16 vCPUs (Intel Xeon).", "rev-vdW-DF2 search for a saddle and its ends in our DFT code, with the learned potential PET-MAD choosing the steps (120 atoms): 1,677 s on 16 vCPUs (Intel Xeon).", "rev-vdW-DF2 relaxation of a slab in our DFT code (96 atoms): 72 s on 16 vCPUs (Intel Xeon).", "rev-vdW-DF2 single point on a slab in our DFT code, with a search for lower electronic states, 3 runs (96 to 120 atoms): 53 to 533 s each on 16 vCPUs (AMD EPYC, Intel Xeon).", "r²SCAN+rVV10 single point on a slab in our DFT code, with a search for lower electronic states (96 atoms): 141 s on 16 vCPUs (AMD EPYC).", "optB88-vdW single point on a slab in our DFT code, with a search for lower electronic states (96 atoms): 53 s on 16 vCPUs (AMD EPYC).", "RPBE single point on a slab in our DFT code, with a search for lower electronic states (96 atoms): 125 s on 16 vCPUs (Intel Xeon).", "searches for saddles and their ends with a learned potential, and not DFT (120 atoms): 29 s on one shared H100.", "r²SCAN+rVV10 single point on a slab in our DFT code, with a search for lower electronic states (120 atoms): 467 s on 32 vCPUs (AMD EPYC).", "optB88-vdW single point on a slab in our DFT code, with a search for lower electronic states (120 atoms): 410 s on 32 vCPUs (AMD EPYC).", "RPBE single point on a slab in our DFT code, with a search for lower electronic states (120 atoms): 472 s on 32 vCPUs (AMD EPYC).", "rev-vdW-DF2 force constants of an adsorbate by finite differences in our DFT code, 4 runs (120 atoms): 532 to 1,848 s each on 16 vCPUs (AMD EPYC, Intel Xeon)."]}